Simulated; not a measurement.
{"material": "amorphous SiO₂/largely crystalline HfO₂ with an oxide layer of 75% La and 25% Sm", "family": "dipole layers between amorphous silica and largely crystalline hafnia", "design": {"dopant": "La", "codopant": "Sm", "share": 25}, "added_cations_1e14_per_cm2": {"La": 5.44, "Sm": 1.81}, "method": "Learned potentials made this structure. NEP89 quenched the two films, and PET-MAD relaxed them, and then, with every mass set to 25 u, melted the middle of the stack at 5000 K, held it at 3200 K for 4.5 ps, cooled it to 1400 K in 9 ps and then to 100 K, and relaxed it. r²SCAN in our DFT code at 500 eV (PAW, Γ point, dipole correction) then relaxed it for up to 12 steps, towards 0.12 eV/Å. Atoms tagged 0 stayed where the potentials put them, and those tagged 2 moved as one body. The undoped stacks' and crystalline oxides' values were calculated beforehand in our DFT code, with the same PAW files. A threshold shift is the vacuum step of a blank, which is the same stack with a layer of HfO₂, less this stack's. The learned potential is poor for open 4f shells, so it melted Y in place of Sm, and only the DFT relaxation tells the two apart. There Sm is trivalent, with its 4f electrons held in the core, so their levels are left out of the gap.", "check_against_measurements": "This method missed its check: for six elements, differences between mean shifts were 0.32 V off, where 0.25 was allowed and predicting no change gives 0.44. That supports a large change's direction, and not its size. The other quantities are unchecked. No measured shift was compared for Sm.", "limits": "There is no silicon channel, gate metal or fixed charge, and the layer was put at the interface by hand. The potentials have no explicit long-range electrostatics. PET-MAD's energies favour large dipoles more than r²SCAN's do, so it probably exaggerates differences between layers. The slab's free faces can set its gap. The melt's height is fixed by an assumed volume for each oxide, which the added thickness mostly repeats.", "note": "This is one small glass. Its step scatters from glass to glass by 0.6 to 1.2 V, depending on the layer, so only the mean of many is a prediction. A state's shares are as our DFT code divides it among the atoms, and another division would give other shares.", "caution": "Some of these results are doubtful; see the notes after them.", "zero_of_the_shifts": "The blank only adds HfO₂ to HfO₂, which should shift nothing, yet its vacuum step lies 0.26 ± 0.05 V from that of the stack with no layer, for an unknown cause. So the zero of these shifts is unsure by about that much, and those from the blank were mostly more negative than the measured ones.", "threshold_shift_of_all_cells_V": {"mean": -0.629, "standard_error": 0.072, "cells": 127, "mean_from_the_stack_with_no_layer": -0.373}, "r2SCAN": {"vacuum_step_hafnia_less_silica_eV": -0.262, "slab_gap_eV": 4.217, "highest_filled_state_shares": {"Si": 0.0, "O": 0.95, "Hf": 0.05, "La": 0.0, "Sm": 0.0}, "lowest_empty_state_shares": {"Si": 0.07, "O": 0.58, "Hf": 0.13, "La": 0.14, "Sm": 0.09}, "threshold_shift_V": -1.364, "largest_force_left_eV_per_angstrom": 0.091, "dopants": {"La": {"effective_coordination_number": 5.01, "oxygen_bond_angstrom": 2.414, "share_of_its_oxygens_on_Si": 0.3, "share_of_its_oxygens_on_Hf": 0.61}, "Sm": {"effective_coordination_number": 4.31, "oxygen_bond_angstrom": 2.244, "share_of_its_oxygens_on_Si": 0.11, "share_of_its_oxygens_on_Hf": 0.78}}, "Si_O_Si_bridges": 45, "oxygens_on_one_Si": 6, "O_O_bonds": 0}, "structure_from_the_learned_potentials": {"cell_angstrom": [10.5, 10.5, 30.0], "elements": "Si Si O O Si O O Si O Si Si Si O O O O Si Si O O O O Si O O O O O Si O Si O O O O O Si O Si O Si O O O O O O O O O Si O Si Si Si Si O Si O O O O O Si Si O O O O O O Si O O O O O O Hf O O O O O Hf O O Hf O Hf O O Hf O O O Hf Hf O Hf Hf O O Hf O O O O Hf Hf O Hf Hf Hf O O O O Hf O O O O O O O Hf O Hf Hf O O Hf O O O O Hf Hf Hf O Hf O O O La O La O O La O Sm O Sm O O O O La O La La O", "tags": "10011110111001011101001010100101101010011100011111101000111000010011101011221221211222222111112112122221121222212121111222111111212221212121112211111111111111111111", "positions_angstrom": [[8.437, 4.734, 13.707], [10.06, 7.42, 6.555], [2.42, 7.739, 7.694], [3.488, 8.171, 10.106], [0.002, 1.065, 13.201], [0.639, 3.399, 9.746], [8.938, 6.072, 9.877], [6.4, 3.985, 7.102], [4.364, 8.909, 12.545], [2.594, 1.559, 12.127], [7.731, 2.695, 11.546], [7.18, 6.887, 6.249], [9.618, 8.591, 7.607], [5.115, 4.658, 12.756], [2.889, 2.609, 8.618], [0.551, 9.42, 9.973], [0.707, 3.484, 11.355], [7.792, 4.902, 9.729], [6.654, 5.325, 6.159], [0.323, 5.049, 11.695], [2.307, 5.9, 5.898], [6.117, 7.909, 5.518], [5.393, 4.323, 11.24], [0.992, 3.598, 7.092], [4.129, 4.254, 10.25], [8.722, 7.001, 5.689], [10.167, 7.579, 11.737], [6.251, 1.048, 8.666], [8.091, 9.01, 7.972], [6.438, 5.365, 10.49], [3.432, 8.661, 8.544], [2.086, 0.798, 10.798], [1.665, 1.109, 13.408], [0.709, 1.144, 8.539], [6.146, 2.87, 11.225], [4.889, 4.062, 7.671], [9.6, 6.103, 11.359], [2.571, 5.163, 8.372], [4.986, 8.916, 6.144], [1.821, 8.792, 12.198], [1.536, 0.105, 9.443], [10.128, 10.176, 12.403], [0.806, 8.001, 5.651], [0.138, 6.085, 7.316], [6.625, 2.439, 6.521], [5.829, 10.336, 11.045], [7.986, 1.21, 10.937], [8.467, 5.819, 12.47], [7.998, 3.228, 13.09], [8.527, 3.722, 10.58], [3.22, 8.057, 11.719], [2.778, 10.134, 8.537], [0.366, 9.04, 11.533], [1.266, 2.675, 8.427], [3.678, 4.028, 8.738], [6.469, 0.862, 7.041], [3.186, 6.628, 12.392], [5.135, 10.378, 12.516], [5.194, 2.715, 18.691], [7.447, 4.266, 8.301], [7.717, 10.283, 6.985], [4.834, 8.659, 7.75], [3.55, 8.438, 5.457], [6.949, 0.334, 10.005], [1.484, 5.181, 7.146], [7.299, 7.582, 7.735], [2.211, 3.139, 11.924], [7.817, 9.552, 9.474], [10.296, 2.343, 12.132], [5.354, 0.035, 6.116], [4.093, 1.157, 12.465], [2.321, 7.546, 6.079], [2.504, 6.439, 18.763], [4.553, 4.858, 15.674], [3.627, 4.386, 24.492], [6.073, 7.88, 24.54], [7.688, 0.782, 20.874], [6.392, 6.128, 22.728], [7.509, 0.88, 23.008], [4.716, 7.702, 16.747], [3.672, 6.125, 22.531], [2.523, 2.454, 18.788], [2.499, 7.85, 20.91], [8.926, 9.628, 22.531], [7.51, 4.379, 23.014], [8.88, 7.88, 24.488], [3.626, 0.881, 24.483], [2.261, 7.877, 23.009], [6.068, 0.876, 24.533], [3.456, 5.98, 16.867], [4.97, 7.86, 20.199], [0.656, 0.855, 17.205], [8.931, 9.542, 20.353], [4.993, 0.856, 20.476], [8.874, 0.882, 24.484], [10.29, 6.107, 18.961], [1.088, 7.884, 19.377], [10.174, 6.128, 24.117], [10.119, 7.772, 15.548], [2.261, 4.379, 23.014], [4.926, 9.626, 24.111], [6.391, 2.63, 22.725], [1.146, 9.629, 22.73], [6.504, 4.296, 19.065], [6.526, 0.92, 16.837], [6.072, 4.375, 24.543], [10.24, 7.895, 20.83], [8.92, 2.633, 22.531], [4.923, 6.126, 24.119], [2.258, 0.88, 23.012], [3.671, 2.636, 22.533], [8.851, 6.341, 20.424], [7.512, 7.878, 23.013], [3.885, 2.618, 20.328], [1.142, 6.127, 22.722], [2.508, 0.911, 20.876], [5.083, 4.399, 20.646], [7.479, 6.283, 18.91], [8.98, 2.399, 20.454], [8.878, 4.386, 24.489], [3.674, 9.626, 22.527], [1.141, 2.628, 22.722], [10.194, 0.664, 20.476], [7.707, 7.925, 20.92], [7.099, 4.294, 17.153], [10.467, 2.846, 19.266], [1.19, 0.943, 19.134], [10.172, 9.147, 18.606], [10.173, 9.627, 24.118], [3.916, 6.107, 20.368], [0.823, 7.876, 24.539], [0.817, 0.88, 24.541], [4.923, 2.628, 24.118], [2.512, 4.431, 20.786], [0.821, 4.376, 24.54], [8.045, 4.394, 20.747], [3.63, 7.879, 24.482], [3.844, 9.63, 20.318], [10.172, 2.629, 24.116], [6.027, 7.826, 18.302], [2.267, 9.604, 19.005], [6.396, 0.878, 18.932], [6.397, 9.627, 22.72], [8.92, 6.13, 22.531], [1.909, 4.559, 16.825], [9.161, 9.803, 16.595], [9.914, 1.146, 14.661], [4.806, 10.142, 16.026], [7.251, 5.2, 14.68], [7.422, 8.013, 16.768], [5.944, 3.041, 15.672], [4.979, 5.814, 18.504], [0.854, 6.707, 14.211], [5.919, 10.46, 13.893], [1.323, 4.429, 18.908], [5.029, 9.755, 18.476], [2.684, 6.858, 15.226], [9.86, 4.919, 14.504], [7.638, 9.72, 18.789], [1.703, 2.342, 15.867], [7.686, 2.504, 18.989], [4.949, 6.452, 14.001], [8.597, 6.059, 16.634], [3.807, 1.667, 15.761]]}, "structure_after_r2SCAN": {"cell_angstrom": [10.5, 10.5, 30.0], "elements": "Si Si O O Si O O Si O Si Si Si O O O O Si Si O O O O Si O O O O O Si O Si O O O O O Si O Si O Si O O O O O O O O O Si O Si Si Si Si O Si O O O O O Si Si O O O O O O Si O O O O O O Hf O O O O O Hf O O Hf O Hf O O Hf O O O Hf Hf O Hf Hf O O Hf O O O O Hf Hf O Hf Hf Hf O O O O Hf O O O O O O O Hf O Hf Hf O O Hf O O O O Hf Hf Hf O Hf O O O La O La O O La O Sm O Sm O O O O La O La La O", "tags": "10011110111001011101001010100101101010011100011111101000111000010011101011221221211222222111112112122221121222212121111222111111212221212121112211111111111111111111", "positions_angstrom": [[8.377, 4.752, 13.617], [10.06, 7.42, 6.555], [2.42, 7.739, 7.694], [3.515, 8.176, 10.093], [-0.074, 1.03, 13.128], [0.63, 3.402, 9.733], [8.937, 6.035, 9.81], [6.4, 3.985, 7.102], [4.334, 8.924, 12.554], [2.539, 1.535, 12.117], [7.694, 2.666, 11.52], [7.18, 6.887, 6.249], [9.618, 8.591, 7.607], [5.103, 4.544, 12.749], [2.889, 2.609, 8.618], [0.572, 9.365, 9.898], [0.681, 3.474, 11.341], [7.778, 4.879, 9.735], [6.654, 5.325, 6.159], [0.325, 5.051, 11.66], [2.307, 5.9, 5.898], [6.117, 7.909, 5.518], [5.374, 4.283, 11.225], [0.992, 3.598, 7.092], [4.102, 4.256, 10.248], [8.722, 7.001, 5.689], [10.147, 7.571, 11.648], [6.251, 1.048, 8.666], [8.091, 9.01, 7.972], [6.419, 5.34, 10.483], [3.432, 8.661, 8.544], [2.034, 0.78, 10.788], [1.589, 1.072, 13.376], [0.709, 1.144, 8.539], [6.122, 2.831, 11.134], [4.889, 4.062, 7.671], [9.603, 6.094, 11.287], [2.571, 5.163, 8.372], [4.986, 8.916, 6.144], [1.806, 8.75, 12.152], [1.524, 0.092, 9.426], [10.109, 10.165, 12.272], [0.806, 8.001, 5.651], [0.138, 6.085, 7.316], [6.625, 2.439, 6.521], [5.75, 10.29, 10.943], [7.95, 1.166, 10.953], [8.45, 5.802, 12.362], [7.91, 3.233, 13.057], [8.51, 3.681, 10.558], [3.227, 8.046, 11.698], [2.778, 10.134, 8.537], [0.367, 9.014, 11.461], [1.266, 2.675, 8.427], [3.678, 4.028, 8.738], [6.469, 0.862, 7.041], [3.21, 6.598, 12.312], [5.116, 10.385, 12.433], [5.143, 2.666, 18.466], [7.447, 4.266, 8.301], [7.717, 10.283, 6.985], [4.834, 8.659, 7.75], [3.55, 8.438, 5.457], [6.929, 0.312, 9.994], [1.484, 5.181, 7.146], [7.299, 7.582, 7.735], [2.177, 3.12, 11.923], [7.816, 9.542, 9.468], [10.245, 2.348, 12.102], [5.354, 0.035, 6.116], [4.047, 1.138, 12.405], [2.321, 7.546, 6.079], [2.456, 6.418, 18.553], [4.521, 4.794, 15.551], [3.573, 4.334, 24.265], [6.018, 7.829, 24.313], [7.63, 0.735, 20.647], [6.338, 6.077, 22.501], [7.455, 0.829, 22.781], [4.765, 7.634, 16.535], [3.617, 6.074, 22.305], [2.465, 2.369, 18.499], [2.448, 7.799, 20.692], [8.872, 9.576, 22.304], [7.455, 4.328, 22.787], [8.826, 7.829, 24.262], [3.572, 0.83, 24.256], [2.206, 7.826, 22.782], [6.013, 0.824, 24.306], [3.446, 5.963, 16.713], [4.923, 7.81, 19.99], [0.692, 0.76, 16.971], [8.896, 9.507, 20.152], [4.936, 0.812, 20.256], [8.82, 0.831, 24.257], [10.193, 6.132, 18.7], [1.045, 7.859, 19.174], [10.12, 6.076, 23.89], [10.124, 7.769, 15.432], [2.206, 4.328, 22.787], [4.871, 9.575, 23.884], [6.337, 2.579, 22.498], [1.092, 9.577, 22.503], [6.465, 4.238, 18.84], [6.557, 0.865, 16.639], [6.017, 4.324, 24.316], [10.19, 7.846, 20.619], [8.865, 2.582, 22.304], [4.869, 6.075, 23.892], [2.203, 0.829, 22.785], [3.616, 2.585, 22.306], [8.787, 6.312, 20.207], [7.458, 7.826, 22.786], [3.825, 2.568, 20.085], [1.087, 6.076, 22.496], [2.447, 0.876, 20.636], [5.04, 4.343, 20.432], [7.42, 6.251, 18.693], [8.92, 2.34, 20.238], [8.824, 4.334, 24.262], [3.619, 9.574, 22.3], [1.086, 2.577, 22.495], [10.146, 0.629, 20.325], [7.65, 7.881, 20.69], [7.11, 4.239, 16.95], [10.377, 2.711, 18.989], [1.117, 0.848, 18.934], [10.18, 9.216, 18.457], [10.119, 9.576, 23.892], [3.873, 6.053, 20.16], [0.768, 7.825, 24.312], [0.762, 0.829, 24.314], [4.868, 2.577, 23.891], [2.467, 4.369, 20.552], [0.767, 4.325, 24.313], [8.014, 4.351, 20.506], [3.576, 7.828, 24.255], [3.808, 9.579, 20.105], [10.117, 2.578, 23.889], [6.032, 7.801, 18.119], [2.253, 9.542, 18.793], [6.36, 0.825, 18.735], [6.342, 9.576, 22.493], [8.866, 6.079, 22.304], [1.842, 4.602, 16.532], [9.156, 9.812, 16.366], [9.726, 1.032, 14.53], [4.88, 10.046, 15.829], [7.19, 5.307, 14.533], [7.384, 8.025, 16.548], [5.955, 2.973, 15.449], [4.927, 5.757, 18.307], [0.893, 6.638, 14.087], [6.007, 10.521, 13.727], [1.211, 4.385, 18.664], [5.004, 9.704, 18.263], [2.767, 6.918, 15.089], [9.779, 4.868, 14.426], [7.591, 9.654, 18.597], [1.839, 2.299, 15.807], [7.628, 2.449, 18.78], [4.986, 6.424, 13.954], [8.582, 6.078, 16.474], [3.909, 1.597, 15.555]]}, "notes_on_the_results": {"known_limit": "Where our DFT code holds a lanthanide's 4f shell in the core, it uses pslibrary's PAW files with an added f projector. That projector was set by agreement with VASP, so a repeat in VASP isn't wholly independent. "}, "run_times": ["melt and quench of 2 cells with the learned potential PET-MAD, 64 runs (164 atoms): 2,258 to 6,462 s each on 4 vCPUs (AMD EPYC, Intel Xeon).", "r²SCAN relaxation in our DFT code, 128 runs (164 atoms): 135 to 974 s each on 16 vCPUs (AMD EPYC, Intel Xeon).", "HSE06 single point in our DFT code, 4 runs (164 atoms): 419 to 680 s each on 16 vCPUs (AMD EPYC, Intel Xeon)."]}